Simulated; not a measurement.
{"formula": "Hf4MnRu5", "space_group": "P4/mmm", "property": "relaxed structure and formation energy", "method": {"name": "r²SCAN", "program": "dft", "known_error": "On magnetic metals in our tests, it missed measured formation enthalpies by 0.08 eV per atom and volumes by 2% on average. Its competing phases and elements may have used any of our builds. Put on one zero, their energies agreed within 0.13 meV per atom in nine of ten, but about one magnetic run in fifty ended in another state."}, "notes": ["A learned potential took the relaxation's first steps, and DFT finished it. No distortion of lower symmetry was looked for, except any that an order of spins or orbitals brings, so the crystal may be unstable against one.", "The values with spin–orbit coupling rest on a further run, with no atom moved and the spins started along c. All the others leave it out.", "The hull is built from a list of measured and predicted phases of these elements, in the same method. Most of those were relaxed by a learned potential and then loosely by DFT, which in a few left the potential's cell as it was.", "In our tests the cohesive energies of 22 transition metals missed by 0.4 eV per atom on average, and a compound carries its elements' errors in proportion.", "The states at the Fermi level are averaged over about 0.1 eV.", "A label such as Hf1 counts that element's sites, in the structure's order.", "The formation energy is relative to hcp Hf, antiferromagnetic δ-Mn (lower in r²SCAN than its usual form) and hcp Ru.", "Our list of phases has no other structure of this formula, so none was compared.", "A non-collinear magnetic order, of which none was calculated, may be lower.", "r²SCAN can give a metal moments that are too large, or that the real one lacks, and can choose the wrong order."], "structure": {"cell": {"a": 3.212, "c": 15.785}, "sites": [["Hf", "2g", 0, 0, 0.1897], ["Hf", "2g", 0, 0, 0.3965], ["Mn", "1a", 0, 0, 0], ["Ru", "1d", 0.5, 0.5, 0.5], ["Ru", "2h", 0.5, 0.5, 0.0935], ["Ru", "2h", 0.5, 0.5, 0.2966]], "relaxed_in": "r²SCAN", "before_relaxation": {"source": "a calculated one from the Alexandria database", "space_group": "P4/mmm", "cell": {"a": 3.221, "c": 15.856}, "sites": [["Hf", "2g", 0, 0, 0.1891], ["Hf", "2g", 0, 0, 0.3964], ["Mn", "1a", 0, 0, 0], ["Ru", "1d", 0.5, 0.5, 0.5], ["Ru", "2h", 0.5, 0.5, 0.0917], ["Ru", "2h", 0.5, 0.5, 0.2957]]}}, "values": {"formation_energy_eV_per_atom": -0.696, "energy_above_hull_meV_per_atom": 20, "cohesive_energy_eV_per_atom": 6.71, "band_gap_eV": 0.0, "states_at_fermi_level_per_eV_per_atom": 0.38, "unenhanced_sommerfeld_coefficient_mJ_per_K2_per_mol_of_atoms": 0.9, "density_g_per_cm3": 12.99, "volume_Å3_per_atom": 16.29, "magnetic_order": "antiferromagnetic", "kind_of_order_is_decided_in_this_method": true, "net_moment_μB_per_formula_unit": 0.0, "formation_energy_with_spin_orbit_eV_per_atom": -0.704, "band_gap_with_spin_orbit_eV": 0.0, "states_at_fermi_level_with_spin_orbit_per_eV_per_atom": 0.38, "dimensions_of_bonding": 3, "is_polar": false, "nearest_neighbours_Å": {"Mn–Ru": 2.71, "Hf–Ru": 2.73}, "neighbours": {"Hf1": "8 Ru (4 at 2.73 and 4 at 2.83 Å), 1 Mn at 2.99 Å and 5 Hf (4 at 3.21 and 1 at 3.26 Å)", "Hf2": "8 Ru (4 at 2.77 and 4 at 2.80 Å) and 6 Hf (4 at 3.21, 1 at 3.26 and 1 at 3.27 Å)", "Mn": "8 Ru at 2.71 Å and 2 Hf at 2.99 Å", "Ru1": "8 Hf at 2.80 Å and 6 Ru at 3.21 Å", "Ru2": "4 Mn at 2.71 Å, 4 Hf at 2.73 Å and 6 Ru (1 at 2.95 and 5 at 3.21 Å)", "Ru3": "8 Hf (4 at 2.77 and 4 at 2.83 Å) and 6 Ru at 3.21 Å"}, "shortest_distances_of_other_pairs_Å": {"Mn–Mn": 3.21}, "lowest_mixture_of_other_formulas": [{"formula": "HfRu", "space_group": "Pm-3m", "share_of_atoms": 0.8, "formation_energy_eV_per_atom": -0.864, "structure_is_from": "the Materials Project"}, {"formula": "MnRu", "space_group": "Pm-3m", "share_of_atoms": 0.2, "formation_energy_eV_per_atom": -0.122, "structure_is_by_analogy": true}], "energy_above_that_mixture_meV_per_atom": 20}, "run_times": {"relaxation_and_ground_state": ["The learned potential PET-OMat, first guess at the structure, which DFT may not use (10 atoms): 8 s on 4 vCPUs (Intel Xeon).", "r²SCAN single point, 3 runs (10 atoms, spin-polarised): from 11 s (50 k-points) to 48 s (512 k-points) on 4 vCPUs, summing to 77 s.", "r²SCAN single point, 9 runs (spin-polarised): from 13 s (20 atoms, 128 k-points, light settings) to 90 s (40 atoms, 128 k-points) on 16 vCPUs (AMD EPYC), summing to 5.5 min.", "r²SCAN relaxation, 3 runs (spin-polarised): from 20 s (10 atoms, 256 k-points, 6 steps) to 3.5 min (40 atoms, 128 k-points, 5 steps) on 16 vCPUs (AMD EPYC), summing to 5.6 min.", "r²SCAN single point with band energies (40 atoms, 128 k-points, bands at 96 k-points, spin-polarised): 4.0 min on 16 vCPUs (AMD EPYC).", "r²SCAN single point with density of states (40 atoms, 32 k-points, 256-point k-mesh for the density of states, spin-polarised): 1.9 min on 16 vCPUs (AMD EPYC).", "r²SCAN+SOC single point with density of states (40 atoms, 32 k-points, 256-point k-mesh for the density of states): 9.1 min on 16 vCPUs (AMD EPYC).", "Together these used 7.1 vCPU-hours."]}}